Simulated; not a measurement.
{"formula": "MnS", "space_group": "F-43m", "property": "relaxed structure and ground state", "method": {"name": "PBE0", "program": "dft", "in_general": "The crystal is relaxed with density functional theory in a plane-wave PAW code, using PBE0, a hybrid functional with a quarter of exact exchange, with spin. DFT starts from a learned potential's guess (PET-MAD or PET-OMat) where that lies near the starting structure, and from the starting structure too where the guess goes far. A few collinear magnetic orders are tried wherever a moment survives, and the relaxation keeps the starting symmetry unless such an order lowers it. All this is at 0 K, for perfectly ordered crystals, without zero-point energy, spin–orbit coupling, a Hubbard U or long-range dispersion forces. Here r²SCAN relaxes each crystal first and searches its magnetic orders. PBE0 then relaxes it again on a coarser k-mesh, and its energy is corrected to the usual mesh by the change that r²SCAN shows between the two. In HSE06, where we tested it, that leaves an error of about 2 meV per atom in an insulator, and up to 20 in a metal. Where both functionals give a crystal no moments and a gap of over 0.15 eV, and r²SCAN shows that the coarser mesh displaces its structure, that is corrected in the same way."}, "values": {"volume_Å3_per_atom": 22.11, "density_g_per_cm3": 3.27, "formation_energy_eV_per_atom": -1.226, "band_gap_eV": 4.22, "least_direct_gap_eV": 4.23, "magnetic_order": "antiferromagnetic", "net_spin_moment_μB_per_formula_unit": 0.0, "largest_atomic_spin_moment_μB": 4.3}, "structure": {"cell": {"a": 5.613}, "sites": [["Mn", "4a", 0, 0, 0], ["S", "4c", 0.25, 0.25, 0.25]], "relaxed_in": "PBE0", "starting_structure": "a measured one from the Crystallography Open Database", "before_relaxation": {"space_group": "F-43m", "cell": {"a": 5.6}, "sites": [["Mn", "4a", 0, 0, 0], ["S", "4c", 0.25, 0.25, 0.25]]}}, "measured": ["Measured at an unlisted temperature: a = 5.600 Å (Wyckoff, Crystal Structures, volume 1, 1963; COD 9008854). The relaxed volume is 0.7% larger."], "notes_on_the_results": {"notes": ["Relaxed MnS: space group F-43m, 2 atoms in the primitive cell, 22.11 Å³ per atom, 3.27 g/cm³", "Neighbours: Mn has 4 S at 2.43 Å [MnS₄ tetrahedron]. S has 4 Mn at 2.43 Å. The shortest Mn–Mn distance is 3.97 Å.", "Formation energy: −1.226 eV per atom, from antiferromagnetic δ-Mn (space group Im-3m, not its usual form) and orthorhombic S₈ (space group Fddd).", "Magnetism: antiferromagnetic, with no net moment. Spins are opposed in 2/3 of the Mn–Mn pairs at 3.97 Å and in 1/3 at 5.61 Å. The moments within atomic spheres, whose radii are about 0.4 of each atom's shortest bond and so grow with it, are Mn ±4.30 μB. r²SCAN searched the magnetic orders from four collinear starts, and its best with opposed spins was then relaxed in PBE0, as were parallel spins. In PBE0 it lies 120 meV per Mn below them. In r²SCAN itself, the best order with opposed spins lies 195 meV per Mn below parallel spins.", "This order strains the crystal by up to 0.6%, which is averaged out in the structure above.", "r²SCAN had relaxed the crystal to 21.27 Å³ per atom.", "Band gap (PBE0): 4.22 eV, indirect. The least direct gap is 4.23 eV. That is in the zone of the magnetic cell, which is 4 times as large as the crystal's primitive cell and folds its bands. On this structure r²SCAN's gap is 2.23 eV, and its least direct gap is 2.30 eV."]}, "run_times": {"this_calculation": ["r²SCAN single point, 17 runs (spin-polarised): from 2 s (2 atoms, 6×6×6 k-mesh) to 43 s (8 atoms, 256 k-points) on 4 vCPUs (Intel Xeon), summing to 3.2 min.", "r²SCAN relaxation, 3 runs (spin-polarised): from 11 s (2 atoms, 432 k-points, 4 steps) to 51 s (8 atoms, 75 k-points, 5 steps) on 4 vCPUs (Intel Xeon), summing to 80 s.", "PBE0 single point, 4 runs (spin-polarised): from 7 s (2 atoms, 128 k-points) to 2.0 min (8 atoms, 32 k-points) on 16 vCPUs (Intel Xeon), summing to 3.2 min.", "PBEsol+U single point, 2 runs (spin-polarised): 4 s (2 atoms, 4×4×4 k-mesh) and 10 s (8 atoms, 16 k-points) on 4 vCPUs (Intel Xeon).", "PBE0 relaxation, 2 runs (spin-polarised, 4 steps): 89 s (2 atoms, 128 k-points) and 4.5 min (8 atoms, 32 k-points) on 16 vCPUs (Intel Xeon).", "r²SCAN single point with band energies, 2 runs (8 atoms, 245 k-points, spin-polarised): 43 s (bands at 11 k-points) and 61 s (bands at 39 k-points) on 4 vCPUs (Intel Xeon).", "PBE0 single point with band energies (8 atoms, 75 k-points, bands at 2 k-points, spin-polarised): 3.3 min on 16 vCPUs (Intel Xeon).", "Together these used 3.7 vCPU-hours."]}}